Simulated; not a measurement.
{"formula": "Sr6Sb3As", "space_group": "P2_1/c", "property": "orbital make-up of the electronic states", "method": {"name": "r²SCAN+rVV10, with Löwdin's projections of the states", "program": "our DFT code", "known_error": "In our tests on 61 crystals, our DFT code and VASP agreed within 0.05 eV on a centre and 1 point on a share nine times in ten, but another choice of orbitals often changes a share by 10 to 60% of itself, and typically moves a centre by 0.1 eV, or by 0.3 for an early metal's d and 0.7 for a metal's p."}, "notes": ["Our DFT code projects the states on free atoms' orbitals, made orthogonal by Löwdin's method, and our own script averages over energy, so counts and shares are approximate.", "A shell's centre is the mean energy of the middle 80% of its filled states, over all its element's atoms, and its marks are the means around their 10% and 90% points. Its count includes its share of the bonds, so a formally empty shell has one too.", "Energies are from the valence-band top, and states are counted down to −17 eV. A shell may have gaps between its marks, so its centre is a mean and needn't be a level. Weight in a distant band can pull a mark far out, and the centre too.", "The shares of the highest filled and the lowest empty state are means over any states that are degenerate with them. Those within 0.3 eV can differ, since a flatter band nearby can outweigh that state.", "The rest of the states lies in shells that aren't named, such as most elements' outer s, or in no orbital, as between the atoms. At the lowest empty state it is so large that the named shells are a poor description. Most metals' empty p shells aren't projected on, so their neighbours' counts and shares take in part of that weight.", "The empty d shell of Sr is projected on for the shares, and not for the counts.", "The d shell of Sr is wide enough to take in part of the neighbours' states, so its weight in the filled states can be too high.", "These states are calculated without spin–orbit coupling, which would split Sb 5p.", "The remaining notes are on the crystal's structure and ground state.", "The gap in r²SCAN+rVV10 is typically 20 to 30% too narrow, by our tests."], "values": {"filled_shells": {"Sb 5s": {"electrons_per_atom": 1.8, "centre_eV": -7.77, "lower_mark_eV": -8.0, "upper_mark_eV": -7.5}, "Sb 5p": {"electrons_per_atom": 4.9, "centre_eV": -0.86, "lower_mark_eV": -1.8, "upper_mark_eV": -0.2}, "As 4s": {"electrons_per_atom": 1.8, "centre_eV": -9.2, "lower_mark_eV": -9.2, "upper_mark_eV": -8.9}, "As 4p": {"electrons_per_atom": 5.0, "centre_eV": -1.1, "lower_mark_eV": -1.9, "upper_mark_eV": -0.4}}, "shares_within_0.3_eV_of_the_valence_band_top_percent": {"Sb 5p": 65, "Sr 4d": 24, "As 4p": 7, "the rest": 3}, "shares_within_0.3_eV_of_the_conduction_band_bottom_percent": {"Sr 4d": 53, "Sb 5s": 7, "Sb 5p": 6, "As 4s": 2, "As 4p": 1, "the rest": 32}, "shares_of_the_highest_filled_state_percent": {"Sb 5p": 66, "Sr 4d": 26, "As 4p": 6, "the rest": 2}, "shares_of_the_lowest_empty_state_percent": {"Sr 4d": 28, "Sb 5s": 16, "Sb 5p": 4, "As 4s": 3, "the rest": 48}}, "structure": {"cell": {"a": 8.026, "b": 8.586, "c": 13.899, "beta": 124.9}, "sites": [["Sr", "4e", 0.1259, 0.1821, 0.4335], ["Sr", "4e", 0.2469, 0.6971, 0.4258], ["Sr", "4e", 0.4017, 0.0725, 0.257], ["Sb", "2a", 0, 0, 0], ["Sb", "4e", 0.2219, 0.0777, 0.7475], ["As", "2d", 0.5, 0, 0.5]], "relaxed_in": "r²SCAN+rVV10", "starting_structure": "a calculated one from the Alexandria database"}, "ground_state": {"method": "r²SCAN+rVV10", "program": "our DFT code", "energy_above_hull_meV_per_atom": 61, "magnetic_order": "none"}, "run_times": {"this_property": ["Our DFT code, r²SCAN+rVV10 single point with density of states, 2 runs (20 atoms, 3×3×3 k-mesh, 245-point k-mesh for the density of states): 60 to 80 s each on 16 vCPUs (AMD EPYC).", "Of these, the runs added for the analysis of the shells (methods run: r²SCAN+rVV10) used 16 vCPU-minutes.", "Of these, the runs added for the analysis of the band edges (methods run: r²SCAN+rVV10) used 21 vCPU-minutes.", "A calculation may also rest on runs that weren't added for it."]}}